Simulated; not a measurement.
{"formula": "SrSmCuSe3", "space_group": "Cmcm", "property": "refractive index and optical absorption", "method": {"name": "r²SCAN+rVV10 by independent particles, moved to HSE06's gap, without excitons, local fields, phonons or spin–orbit coupling", "program": "our DFT code", "known_error": "We have no test with 4f electrons held in the core, and in our tests on 54 other crystals with direct gaps over 1.2 eV, it missed the refractive index measured below the gap by 3% on average."}, "notes": ["The 4f electrons of Sm are held in the core, so every transition from or to them is missing, and the real crystal can absorb light below these onsets.", "The onsets share the error of HSE06's gap. In our tests on 80 compounds of Cu or Ag, HSE06 missed the measured gap by 0.35 eV on average, and was usually too narrow.", "Coordinates of k are in the reciprocal axes of the conventional cell.", "The remaining notes are on the crystal's structure and ground state.", "Sm is calculated as trivalent, with its 4f electrons held in the core, so their moment and levels are left out. Its PAW file is pslibrary's, regenerated with an added f projector that was set by agreement with VASP.", "Sm's empty 4f level may really lie below the conduction band, and narrow the gap.", "r²SCAN+rVV10 puts Cu's and Ag's filled d levels too high, so such a compound's gap is typically 0.6 to 1.1 eV too narrow, and can close."], "caution": "Some of these results are doubtful; see the notes after them.", "structure": {"cell": {"a": 4.106, "b": 13.481, "c": 10.736}, "sites": [["Sr", "4c", 0, 0.2497, 0.25], ["Sm", "4a", 0, 0, 0], ["Cu", "4c", 0, 0.5288, 0.25], ["Se", "4c", 0, 0.9214, 0.25], ["Se", "8f", 0, 0.3586, 0.5712]], "relaxed_in": "r²SCAN+rVV10", "starting_structure": "a calculated one from the Open Quantum Materials Database"}, "values": {"refractive_index_at_long_wavelengths": 2.6, "electronic_permittivity": 6.75, "refractive_index_at_589_nm": 2.84, "refractive_index_at_589_nm_by_polarisation": {"along a": 2.88, "along b": 2.78, "along c": 2.85}, "birefringence_at_long_wavelengths": 0.081, "birefringence_at_589_nm": 0.101, "abbe_number": null, "onset_of_direct_absorption_at_1_per_μm_eV": 2.42, "onset_above_band_gap_eV": 0.64, "onset_of_direct_absorption_at_10_per_μm_eV": 3.41, "direct_absorption_at_589_nm_per_μm": 0.12, "efficiency_of_an_ideal_solar_cell_0.5_μm_thick_by_direct_absorption_percent": 11.5}, "ground_state": {"method": "r²SCAN+rVV10", "program": "our DFT code", "energy_above_hull_meV_per_atom": 0, "magnetic_order_without_4f_moments": "none"}, "notes_on_the_results": {"notes": ["Every transition is moved up by 0.57 eV, which makes the least direct gap 2.06 eV, as in HSE06. The band gap in HSE06 is 1.78 eV, and without phonons nothing is absorbed between the two.", "The transition across r²SCAN+rVV10's least direct gap, at the zone-boundary point k = (0, 1, 0), is weak: its Kane energy 2|p|²/m is 0.04 eV, as a mean over polarisations (0.01 along a, 0.00 along b and 0.10 along c). That is summed over the 2 transitions within about 0.03 eV of the lowest. The first transition at that point whose mean Kane energy is 1 eV or more lies 1.42 eV higher.", "Direct absorption that is under 1 per μm, but can still matter in a thick piece, begins at the least direct gap of 2.06 eV.", "Some polarisation reaches 1 per μm at 2.25 eV, and at 2.68 eV all of them do, a spread of 0.43 eV. By axis, it is first reached at 2.25 eV along a, 2.39 eV along b and 2.68 eV along c.", "Up to 9 eV, the mean ε₂, smoothed by 0.1 eV, has peaks of 12 at 3.9 eV, 8.6 at 6.3 eV and 8.8 at 7.3 eV.", "Light of 589 nm lies above the direct gap, so the index there is the real part of a complex one, which we haven't tested and which can change fast with the wavelength. The mean index rises by 0.2519 from 656 to 486 nm, for an Abbe number of 7.3, which doesn't count, since the crystal absorbs at or near those wavelengths.", "Sunlight (AM1.5G) offers 20.2 mA/cm² above the band gap of 1.78 eV, of which a film 500 nm thick on a mirror, with no reflection at its front, absorbs 8.6 by direct transitions. With only the radiative loss of a perfect absorber with that gap, a film's efficiency would be 11.5%."]}, "run_times": {"this_property": ["Our DFT code, HSE06 single point with band energies (12 atoms, 81 k-points, bands at 5 k-points): 6.3 min on 16 vCPUs (Intel Xeon).", "Our DFT code, r²SCAN+rVV10 single point with independent-particle optics (12 atoms, 81 k-points, 163 bands, k·p interpolation between the k-points): 2.5 min on 4 vCPUs (Intel Xeon).", "Our DFT code, r²SCAN+rVV10 single point with independent-particle optics (12 atoms, 81 k-points, 1 k-point for the optics, 39 empty bands): 57 s on 4 vCPUs (Intel Xeon).", "Together these used 1.9 vCPU-hours."]}}